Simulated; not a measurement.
{"formula": "HfRh5Al4", "space_group": "P4/mmm", "property": "optical response and colour of a metal", "method": {"name": "r²SCAN", "program": "dft", "known_error": "In our tests on 21 metals, its reflectance near 633 nm missed the measured one by 4 percentage points in the median, but by 19 to 28 in copper, TiN and AuAl₂, and in an earlier test by 38 in VN."}, "notes": ["The spectrum is that of independent particles, without local fields or spin–orbit coupling. The free electrons' damping isn't calculated, but taken as 0.1 eV. The transitions between bands are smeared by 0.1 eV, and their lifetimes, which would smooth peaks and dips, are left out.", "A reflectance is a flat surface's at normal incidence, and the colour is that of its mirror reflection in daylight. They and ε are means over polarisations. The film is free-standing and has that mean ε, and the sunlight is AM1.5G. The sphere is far smaller than the wavelength, and a value for a range is a mean over photon energy.", "The lowest plasmon is taken as the first energy at which ε₁ rises through zero with an ε₂ under 2, or under 5 if that zero is sharp. The strongest peak of energy loss can lie far higher. Over 8 eV ε₁ often grazes zero, so the plasmon can be many eV wide, and another zero could have counted. Its energy hasn't been tested against measurement."], "values": {"unscreened_plasma_energy_of_free_electrons_eV": 4.39, "polarisation_of_plasmon_and_onset": "none, as they are those of the mean ε", "lowest_plasmon_eV": 20.23, "interband_onset_eV": null, "reflectance_percent": {"450 nm": 44, "550 nm": 49, "633 nm": 55, "650 nm": 56}, "permittivity_at_633_nm": {"ε1": -1.1, "ε2": 16}, "interband_ε2": {"0.5 eV": 36, "0.75 eV": 24, "1 eV": 24, "1.25 eV": 31, "1.5 eV": 26, "2 eV": 16, "3 eV": 12, "5 eV": 7.2}, "plasmonic_quality_−ε1/ε2_at_633_nm": 0.07, "colour_CIELAB": {"L*": 76, "a*": 3, "b*": 5, "C*": 6}, "sunlight_absorbed_by_an_opaque_piece_percent": 45, "daylight_through_a_10_nm_film_percent": 30, "width_of_hyperbolic_range_eV": 0.0, "absorption_of_a_small_sphere_in_water_um2_per_um3": {"400 to 700 nm": 18, "700 to 1350 nm": 5.1}, "mean_interband_ε2_from_800_to_2500_nm": 27}, "structure": {"cell": {"a": 2.968, "c": 15.874}, "sites": [["Hf", "1a", 0, 0, 0], ["Rh", "1d", 0.5, 0.5, 0.5], ["Rh", "2h", 0.5, 0.5, 0.1204], ["Rh", "2h", 0.5, 0.5, 0.3121], ["Al", "2g", 0, 0, 0.2137], ["Al", "2g", 0, 0, 0.4049]], "relaxed_in": "r²SCAN", "starting_structure": "a calculated one from the Alexandria database"}, "ground_state": {"method": "r²SCAN", "program": "dft", "energy_above_hull_meV_per_atom": 27, "magnetic_order": "none"}, "notes_on_the_results": {"notes": ["The mean ε₁ first rises through zero at 0.95 eV, but with an ε₂ of 26 that is too damped to count as a plasmon. The lowest zero that is sharp, or has little loss, is the plasmon at 20.23 eV.", "Up to 8 eV, the mean ε₂ of the transitions between bands has local peaks of 31 at 1.3 eV and 8.8 at 6.5 eV. It is already over 1 at 0.3 eV, the lowest energy that is looked at, so no onset is given. A clear window, in which it stays under 1 just above the plasmon, is looked for only where the plasmon lies under 5 eV.", "At 633 nm, by axis, ε is 2.5 + 18i across c and −8.3 + 11i along c. Depending on the polarisation, it reflects 50% across c and 63% along c, a contrast of 13 points.", "The absorption of a small sphere of it in water has no strong, clear peak between 0.5 and 5 eV, but rises to 49 μm² per μm³ by 5 eV. The sphere's plasmon needs ε₁ near −3.5 and a small ε₂.", "From 1.26 eV to 2.68 eV, ε₁ is negative for one polarisation and positive for another, and that is the widest of several such stretches. But to count as hyperbolic it has to be larger in size than ε₂ in both, and no such range is 0.05 eV wide. Within that stretch it comes nearest at 1.34 eV, where ε is 5.0 + 23i across c and −10 + 46i along c."]}, "run_times": {"this_property": ["r²SCAN single point with independent-particle optics (10 atoms, 484 k-points, 242-point k-mesh for the optics, 137 bands, k·p interpolation between the k-points): 2.4 min on 4 vCPUs (AMD EPYC)."]}}